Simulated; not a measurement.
{"formula": "LaZnSbO", "space_group": "P4/nmm", "property": "shifts of the vibrations at Γ with pressure", "method": {"name": "harmonic modes at Γ, from force constants by perturbation theory in r²SCAN, in cells with 1% less and more volume, with the shape and atoms relaxed", "program": "The DFT code, with our own scripts for the modes and their slopes", "known_error": "In our tests on 14 insulators without moments, half of 62 measured slopes, all under 10 cm⁻¹ per GPa, were met within 0.4, and nine in ten within 1.1."}, "notes": ["A Grüneisen parameter is −d ln ν/d ln V, and a slope is that times the frequency over the bulk modulus, both at zero pressure and 0 K.", "Under 50 cm⁻¹ neither a Grüneisen parameter nor a slope counts as a value, since a small error in the forces can change them much.", "In our tests, two codes' Grüneisen parameters differed by up to 0.15 for lines above 170 cm⁻¹, and mostly by up to 0.4 for those from 90 to 150, and none under 90 was compared. For a line near 90 cm⁻¹ that pressure softens fast, they were −5.9 and −4.4.", "Polar modes are taken at their transverse frequencies.", "The values leave out spin–orbit coupling.", "The remaining notes are on the crystal's structure and ground state.", "With spin–orbit coupling a gap in r²SCAN is usually too narrow, so it needn't be nearer the real one than the gap without."], "caution": "The crystal's structure or ground state is in some doubt; see the notes after the results.", "structure": {"origin_choice": 2, "cell": {"a": 4.228, "c": 9.602}, "sites": [["La", "2c", 0.25, 0.25, 0.3796], ["Zn", "2a", 0.75, 0.25, 0], ["Sb", "2c", 0.25, 0.25, 0.8226], ["O", "2b", 0.75, 0.25, 0.5]], "relaxed_in": "r²SCAN", "starting_structure": "a calculated one from the Materials Project"}, "values": {"highest_mode_slope_cm-1_per_GPa": 3.6, "highest_mode_gruneisen_parameter": 0.59, "least_gruneisen_parameter_of_modes_from_50_cm-1": 0.59, "modes": [{"frequency_cm-1": 49, "symmetry": "Eg", "allowed_in": "Raman", "gruneisen_parameter": null, "slope_cm-1_per_GPa": null, "kinetic_energy_and_motion": "Sb 69%, Zn 28%"}, {"frequency_cm-1": 58, "symmetry": "Eu", "allowed_in": "infrared", "gruneisen_parameter": 4.3, "slope_cm-1_per_GPa": 3.9, "kinetic_energy_and_motion": "La 49%, Zn 28%, Sb 19%"}, {"frequency_cm-1": 72, "symmetry": "A2u", "allowed_in": "infrared", "gruneisen_parameter": 3.0, "slope_cm-1_per_GPa": 3.4, "kinetic_energy_and_motion": "La 53%, Sb 34%"}, {"frequency_cm-1": 120, "symmetry": "Eg", "allowed_in": "Raman", "gruneisen_parameter": 1.4, "slope_cm-1_per_GPa": 2.7, "kinetic_energy_and_motion": "La 97%"}, {"frequency_cm-1": 120, "symmetry": "B1g", "allowed_in": "Raman", "gruneisen_parameter": 1.8, "slope_cm-1_per_GPa": 3.4, "kinetic_energy_and_motion": "Zn 100%"}, {"frequency_cm-1": 131, "symmetry": "Eu", "allowed_in": "infrared", "gruneisen_parameter": 1.9, "slope_cm-1_per_GPa": 3.8, "kinetic_energy_and_motion": "Zn 53%, Sb 45%"}, {"frequency_cm-1": 146, "symmetry": "A1g", "allowed_in": "Raman", "gruneisen_parameter": 1.0, "slope_cm-1_per_GPa": 2.3, "kinetic_energy_and_motion": "Sb 94%"}, {"frequency_cm-1": 155, "symmetry": "Eg", "allowed_in": "Raman", "gruneisen_parameter": 1.7, "slope_cm-1_per_GPa": 4.1, "kinetic_energy_and_motion": "Zn 69%, Sb 30%"}, {"frequency_cm-1": 174, "symmetry": "A1g", "allowed_in": "Raman", "gruneisen_parameter": 0.72, "slope_cm-1_per_GPa": 2.0, "kinetic_energy_and_motion": "La 94%"}, {"frequency_cm-1": 194, "symmetry": "A2u", "allowed_in": "infrared", "gruneisen_parameter": 1.02, "slope_cm-1_per_GPa": 3.1, "kinetic_energy_and_motion": "Zn 69%, Sb 29%"}, {"frequency_cm-1": 271, "symmetry": "Eu", "allowed_in": "infrared", "gruneisen_parameter": 1.5, "slope_cm-1_per_GPa": 6.3, "kinetic_energy_and_motion": "O 91%; stretches La–O"}, {"frequency_cm-1": 291, "symmetry": "B1g", "allowed_in": "Raman", "gruneisen_parameter": 0.77, "slope_cm-1_per_GPa": 3.5, "kinetic_energy_and_motion": "O 100%; stretches La–O"}, {"frequency_cm-1": 385, "symmetry": "Eg", "allowed_in": "Raman", "gruneisen_parameter": 0.9, "slope_cm-1_per_GPa": 5.4, "kinetic_energy_and_motion": "O 100%; stretches La–O"}, {"frequency_cm-1": 390, "symmetry": "A2u", "allowed_in": "infrared", "gruneisen_parameter": 0.59, "slope_cm-1_per_GPa": 3.6, "kinetic_energy_and_motion": "O 91%; stretches La–O"}], "bulk_modulus_GPa": 64, "percent_change_of_axes_for_1_percent_of_volume": {"a": 0.24, "c": 0.53}}, "ground_state": {"method": "r²SCAN", "program": "dft", "energy_above_hull_meV_per_atom": 0, "magnetic_order": "none"}, "notes_on_the_results": {"notes": ["A separate calculation of its harmonic spectrum, by frozen waves, found no imaginary mode at its own wavevectors.", "The remaining notes are on the crystal's structure and ground state.", "In r²SCAN, a gap as narrow as this crystal's is often half the real one, or less."]}, "run_times": {"this_property": ["r²SCAN relaxation in a fixed cell, 5 runs (8 atoms, 256 k-points): from 12 s (1 step) to 23 s (3 steps) on 4 vCPUs, summing to 91 s.", "r²SCAN DFPT Γ-point phonons with their ground state, 4 runs (8 atoms): from 42 s (256 k-points) to 81 s (864 k-points) on 16 vCPUs (AMD EPYC), summing to 4.3 min.", "Together these used 75 vCPU-minutes."]}}